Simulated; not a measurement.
{"formula": "Zn2TeSe", "space_group": "P3m1", "property": "point defect", "of": {"defect": "interstitial Se"}, "method": {"name": "HSE06 supercell at one k-point, with the atoms held where r²SCAN+rVV10 left them after a search in PBEsol, and corrected for its size", "program": "VASP 6.6.1, with our DFT code for the band gap and the permittivities, and pydefect 0.10.1 for the correction"}, "notes": ["Charges from 0 to −2 were calculated, in a supercell of 48 atoms whose images lie 10.7 Å apart. There, at one mean-value k-point, away from Γ, VASP relaxed nine defect structures with PBEsol, and then, with r²SCAN+rVV10, the best at each charge that the defect held. A relaxation stops, often at its first step in the second functional, once it is predicted to gain under 4 meV more in the first or 8 meV in the second, and that gain is counted. One that runs out of steps may have up to 50 meV left. The size correction (after Kumagai and Oba) uses a static permittivity of 9.7 to 10.1 by axis.", "Only its likeliest places were calculated, so a lower one may have been missed. Only the nearest neighbours are listed, so longer bonds may be left out.", "The remaining notes are on the crystal's structure and ground state.", "Without spin–orbit coupling, a narrow gap in r²SCAN+rVV10 of a compound of Sb, Te, Hg or Tl can be too wide as well as too narrow.", "With spin–orbit coupling a gap in r²SCAN+rVV10 is usually too narrow, so it needn't be nearer the real one than the gap without."], "caution": "The crystal's structure or ground state is in some doubt; see the notes after the results.", "structure": {"cell": {"a": 4.139, "c": 6.809}, "sites": [["Zn", "1a", 0, 0, 0], ["Zn", "1b", "1/3", "2/3", 0.4679], ["Te", "1a", 0, 0, 0.613], ["Se", "1b", "1/3", "2/3", 0.1092]], "relaxed_in": "r²SCAN+rVV10", "starting_structure": "a calculated one from the Alexandria database"}, "values": {"host_band_gap_eV": 1.5, "stable_charges": [0], "further_charges_may_be_stable": true, "transition_levels": []}, "ground_state": {"method": "r²SCAN+rVV10", "program": "our DFT code", "energy_above_hull_meV_per_atom": 36, "magnetic_order": "none"}, "notes_on_the_results": {"notes": ["VASP then ran HSE06 on four of the defect's structures and on the perfect cell, with the atoms held. Those are the states that were stable in r²SCAN or might become so, and the hybrid hasn't tested any other charge. The valence-band top is the perfect cell's highest level, moved by r²SCAN's step from its k-point to the true top, and the gap of 1.5 eV is HSE06's by our DFT code. These values leave out spin–orbit coupling, which narrows the ground state's gap by 0.26 eV.", "The defect is neutral at every Fermi level, with no level found in the gap. No positive state was found to be stable in the gap. No negative state was found to be stable in the gap (though the crossing (0/−2) lies only 0.01 eV inside the conduction band).", "Counting from the valence-band top, the study from r²SCAN+rVV10's energies, in the same gap, has (0/−2) at 1.36 eV.", "At a charge of 0, it has 1 Se at 2.31 Å and 2 Zn at 2.39 to 2.43 Å, and one Se atom has moved 1.1 Å away from it.", "No run was made at a positive charge, since the search stops where PBEsol shows no level of the defect's own for more holes, so such a state isn't ruled out.", "The remaining notes are on the crystal's structure and ground state.", "Another structure of this formula, one from Alexandria in space group I-42d, lies 22 meV per atom below the crystal."], "on_the_method": {"known_error": "This sort of defect wasn't checked systematically, but donors' levels deeper than 0.1 eV were 0.3 eV from measured ones on average, and anion vacancies' 0.5 eV."}}, "run_times": {"this_property": ["Our DFT code, r²SCAN single point, 2 runs (4 atoms): 5 s (144 k-points) and 7 s (450 k-points) on 4 vCPUs (AMD EPYC).", "Our DFT code, r²SCAN single point with band energies, 2 runs (4 atoms, 144 k-points): 5 s (bands at 4 k-points) and 9 s (bands at 82 k-points) on 4 vCPUs (AMD EPYC).", "Our DFT code, HSE06 single point (4 atoms, 196 k-points): 19 s on 16 vCPUs (AMD EPYC).", "Our DFT code, r²SCAN single point with band energies (4 atoms, 240 k-points, bands at 4 k-points): 5 s on 4 vCPUs (AMD EPYC).", "Our DFT code, r²SCAN DFPT Γ-point phonons, permittivity and Born charges with their ground state (4 atoms, 288 k-points, 972-point k-mesh for the density and further k-points of its own for the field's response): 25 s on 16 vCPUs (AMD EPYC).", "pydefect, finite-size charge corrections, 14 runs: 2 to 4 s each on 4 vCPUs (AMD EPYC), summing to 33 s.", "Its runs, timed or not, include those on the perfect crystal, and the semilocal search for the defect's structures."]}}